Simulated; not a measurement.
{"material": "amorphous SiO₂/largely crystalline HfO₂ with an oxide layer of 75% B and 25% Nb", "family": "dipole layers between amorphous silica and largely crystalline hafnia", "design": {"dopant": "Nb", "codopant": "B", "share": 75}, "added_cations_1e14_per_cm2": {"B": 5.44, "Nb": 1.81}, "method": "Learned potentials made this structure. NEP89 quenched the two films, and PET-MAD relaxed them, and then, with every mass set to 25 u, melted the middle of the stack at 5000 K, held it at 3200 K for 4.5 ps, cooled it to 1400 K in 9 ps and then to 100 K, and relaxed it. r²SCAN at 500 eV (PAW, Γ point, dipole correction) then relaxed it for up to 12 steps, towards 0.12 eV/Å. Atoms tagged 0 stayed where the potentials put them, and those tagged 2 moved as one body. The undoped stacks' and crystalline oxides' values were calculated beforehand in the DFT code, with the same PAW files. A threshold shift is the vacuum step of a blank, which is the same stack with a layer of HfO₂, less this stack's.", "check_against_measurements": "This method missed its check: for six elements, differences between mean shifts were 0.32 V off, where 0.25 was allowed and predicting no change gives 0.44. That supports a large change's direction, and not its size. The other quantities are unchecked. No measured shift was compared for B. No measured shift was compared for Nb.", "limits": "There is no silicon channel, gate metal or fixed charge, and the layer was put at the interface by hand. The potentials have no explicit long-range electrostatics. PET-MAD's energies favour large dipoles more than r²SCAN's do, so it probably exaggerates differences between layers. The slab's free faces can set its gap. The melt's height is fixed by an assumed volume for each oxide, which the added thickness mostly repeats.", "note": "This is one small glass. Its step scatters from glass to glass by 0.6 to 1.2 V, depending on the layer, so only the mean of many is a prediction. A state's shares are as the DFT code divides it among the atoms, and another division would give other shares.", "zero_of_the_shifts": "The blank only adds HfO₂ to HfO₂, which should shift nothing, yet its vacuum step lies 0.26 ± 0.05 V from that of the stack with no layer, for an unknown cause. So the zero of these shifts is unsure by about that much, and those from the blank were mostly more negative than the measured ones. This layer's mean shift is negative from the blank and positive from the stack with no layer, so the calculation doesn't show which way it moves a threshold.", "threshold_shift_of_all_cells_V": {"mean": -0.099, "standard_error": 0.079, "cells": 126, "mean_from_the_stack_with_no_layer": 0.168}, "r2SCAN": {"vacuum_step_hafnia_less_silica_eV": -1.638, "slab_gap_eV": 3.512, "highest_filled_state_shares": {"O": 0.95, "Si": 0.0, "Hf": 0.03, "B": 0.02, "Nb": 0.0}, "lowest_empty_state_shares": {"O": 0.31, "Si": 0.0, "Hf": 0.07, "B": 0.01, "Nb": 0.6}, "threshold_shift_V": 0.243, "largest_force_left_eV_per_angstrom": 0.118, "dopants": {"B": {"effective_coordination_number": 3.11, "oxygen_bond_angstrom": 1.385, "share_of_its_oxygens_on_Si": 0.12, "share_of_its_oxygens_on_Hf": 0.76}, "Nb": {"effective_coordination_number": 5.05, "oxygen_bond_angstrom": 1.954, "share_of_its_oxygens_on_Si": 0.0, "share_of_its_oxygens_on_Hf": 0.91}}, "Si_O_Si_bridges": 46, "oxygens_on_one_Si": 4, "O_O_bonds": 0}, "structure_from_the_learned_potentials": {"cell_angstrom": [10.5, 10.5, 29.0], "elements": "O O Si O Si O O O O O Si Si O O O O O O O Si O O Si O O O O O Si O O O O Si O Si O Si O O Si O O O Si O O O Si O Si Si Si Si Si O O O O O O O O O Si Si Si Si O Si O Si O O O Hf O O O O O O O Hf Hf O O O O O Hf Hf O O O O O O Hf Hf O O Hf O Hf O O Hf Hf O Hf Hf O O Hf O Hf O O Hf O O O O O O Hf O Hf O O Hf O O O Hf O Hf Hf O O Hf Hf O O O B O O B O O O O O O O B O O Nb B Nb B O B", "tags": "1110110010000111110001001100101010111010100110110100000000110000011111112122121211122221112122111121111112211221122212222121222211221112112221121111111111111111111111", "positions_angstrom": [[2.569, 3.295, 11.716], [10.232, 4.651, 9.556], [1.989, 0.631, 9.558], [2.556, 7.418, 8.756], [10.423, 1.617, 11.549], [7.476, 1.817, 13.138], [2.048, 0.667, 7.929], [3.734, 3.728, 5.995], [1.57, 9.589, 9.872], [0.396, 8.59, 7.711], [4.088, 7.032, 8.406], [5.14, 9.681, 6.876], [4.251, 5.845, 7.318], [2.626, 0.962, 12.884], [5.843, 10.378, 12.466], [7.937, 4.232, 12.581], [0.266, 7.295, 9.997], [0.873, 5.388, 11.722], [7.866, 5.01, 7.606], [4.957, 4.532, 6.68], [5.914, 10.472, 8.078], [8.292, 10.482, 9.146], [1.022, 4.642, 8.569], [4.654, 8.32, 7.616], [6.586, 1.488, 10.55], [6.633, 8.936, 10.385], [7.579, 8.41, 7.907], [7.849, 2.363, 8.346], [8.604, 3.011, 13.383], [9.134, 9.117, 5.834], [10.102, 2.683, 12.759], [1.551, 3.405, 7.657], [7.182, 4.265, 9.991], [1.189, 8.236, 9.059], [6.906, 8.192, 13.216], [10.254, 5.904, 10.64], [4.716, 8.044, 11.882], [7.139, 3.821, 8.426], [3.498, 5.723, 11.763], [9.204, 5.132, 5.463], [2.306, 4.797, 11.217], [6.347, 9.361, 5.801], [3.873, 10.435, 6.203], [2.281, 4.879, 9.582], [6.112, 8.885, 11.947], [7.524, 7.031, 5.72], [6.156, 5.864, 11.797], [0.926, 1.667, 10.248], [2.306, 0.413, 6.345], [3.364, 1.089, 10.337], [7.704, 5.474, 6.058], [7.001, 9.549, 8.901], [0.225, 5.644, 5.851], [2.143, 3.384, 6.115], [7.676, 8.526, 6.282], [5.615, 3.677, 7.897], [6.231, 4.824, 5.651], [2.024, 1.841, 5.612], [4.918, 6.604, 9.689], [9.041, 1.79, 10.775], [0.423, 7.21, 5.395], [0.58, 5.734, 7.445], [1.295, 9.807, 5.68], [1.266, 4.502, 5.286], [0.193, 8.676, 6.12], [4.788, 6.539, 11.298], [7.497, 5.111, 11.331], [7.955, 1.451, 9.681], [8.739, 6.141, 11.11], [6.252, 1.404, 12.142], [4.868, 2.24, 12.299], [3.37, 1.885, 11.784], [9.18, 6.871, 21.879], [0.445, 10.173, 20.071], [7.43, 9.624, 23.652], [5.682, 8.335, 23.273], [0.867, 4.569, 14.915], [2.184, 4.351, 21.689], [9.675, 10.338, 17.822], [3.934, 1.941, 23.711], [6.587, 9.977, 15.539], [3.003, 6.481, 16.89], [2.285, 1.812, 18.942], [9.186, 3.092, 23.277], [0.431, 0.507, 22.178], [5.688, 4.343, 21.692], [0.436, 1.941, 23.706], [5.913, 3.228, 17.758], [8.76, 4.565, 17.978], [7.494, 0.184, 19.935], [9.18, 8.336, 23.271], [9.126, 9.388, 19.552], [3.927, 9.625, 23.647], [7.431, 7.184, 23.699], [4.098, 8.406, 19.912], [1.376, 10.329, 14.512], [7.114, 2.838, 19.925], [1.186, 4.423, 17.79], [7.432, 5.752, 22.173], [10.15, 3.907, 16.291], [2.309, 10.105, 17.566], [4.063, 2.961, 19.802], [7.851, 6.45, 18.166], [10.427, 1.736, 16.592], [1.829, 3.751, 19.623], [3.929, 7.186, 23.699], [3.932, 4.381, 23.645], [2.29, 9.639, 19.475], [0.722, 6.458, 18.115], [0.427, 9.627, 23.643], [3.93, 5.754, 22.173], [6.192, 8.12, 15.077], [5.139, 8.355, 17.672], [7.436, 1.939, 23.714], [3.932, 0.507, 22.185], [0.433, 4.382, 23.64], [5.641, 4.35, 19.53], [5.686, 9.594, 21.694], [2.182, 6.874, 21.875], [5.686, 3.09, 23.279], [2.184, 1.622, 21.891], [8.783, 3.398, 14.935], [5.681, 6.868, 21.883], [2.082, 7.682, 18.901], [2.179, 9.597, 21.689], [9.184, 4.346, 21.689], [2.185, 3.093, 23.275], [5.685, 1.618, 21.898], [0.81, 10.262, 16.381], [0.501, 5.501, 19.97], [9.182, 1.622, 21.893], [7.433, 0.504, 22.186], [3.921, 0.499, 20.01], [0.25, 2.835, 20.162], [7.487, 5.429, 20.016], [2.181, 8.338, 23.268], [7.309, 8.211, 19.222], [5.769, 9.471, 19.437], [0.431, 5.756, 22.167], [7.436, 4.38, 23.647], [9.176, 9.597, 21.692], [9.597, 7.658, 15.391], [9.013, 3.676, 19.753], [0.432, 7.186, 23.695], [3.938, 5.589, 19.895], [0.375, 0.303, 12.403], [1.096, 5.841, 14.482], [5.648, 0.455, 18.095], [7.615, 7.233, 16.154], [9.356, 1.185, 17.376], [8.012, 1.008, 16.601], [8.9, 2.038, 18.419], [4.48, 7.195, 15.143], [9.869, 6.038, 16.563], [5.779, 5.934, 18.169], [0.56, 8.253, 16.539], [0.09, 6.68, 14.039], [3.49, 1.753, 19.502], [2.367, 6.374, 14.572], [9.582, 7.506, 18.794], [6.894, 1.78, 18.254], [7.86, 10.368, 15.765], [4.084, 7.056, 18.456], [3.282, 6.67, 15.517], [8.972, 9.672, 15.349], [1.457, 0.35, 13.273]]}, "structure_after_r2SCAN": {"cell_angstrom": [10.5, 10.5, 29.0], "elements": "O O Si O Si O O O O O Si Si O O O O O O O Si O O Si O O O O O Si O O O O Si O Si O Si O O Si O O O Si O O O Si O Si Si Si Si Si O O O O O O O O O Si Si Si Si O Si O Si O O O Hf O O O O O O O Hf Hf O O O O O Hf Hf O O O O O O Hf Hf O O Hf O Hf O O Hf Hf O Hf Hf O O Hf O Hf O O Hf O O O O O O Hf O Hf O O Hf O O O Hf O Hf Hf O O Hf Hf O O O B O O B O O O O O O O B O O Nb B Nb B O B", "tags": "1110110010000111110001001100101010111010100110110100000000110000011111112122121211122221112122111121111112211221122212222121222211221112112221121111111111111111111111", "positions_angstrom": [[2.521, 3.304, 11.697], [10.228, 4.648, 9.551], [1.983, 0.634, 9.542], [2.556, 7.418, 8.756], [10.4, 1.618, 11.493], [7.432, 1.808, 13.079], [2.048, 0.667, 7.929], [3.734, 3.728, 5.995], [1.584, 9.591, 9.869], [0.396, 8.59, 7.711], [4.088, 7.032, 8.406], [5.14, 9.681, 6.876], [4.251, 5.845, 7.318], [2.601, 0.953, 12.776], [5.736, 10.405, 12.401], [7.949, 4.226, 12.494], [0.262, 7.304, 9.992], [0.857, 5.392, 11.7], [7.866, 5.01, 7.606], [4.957, 4.532, 6.68], [5.914, 10.472, 8.078], [8.296, 10.475, 9.16], [1.022, 4.642, 8.569], [4.654, 8.32, 7.616], [6.566, 1.484, 10.513], [6.622, 8.939, 10.377], [7.579, 8.41, 7.907], [7.849, 2.363, 8.346], [8.561, 2.997, 13.308], [9.134, 9.117, 5.834], [10.074, 2.627, 12.751], [1.551, 3.405, 7.657], [7.141, 4.29, 9.974], [1.189, 8.236, 9.059], [6.845, 8.248, 13.204], [10.235, 5.917, 10.62], [4.669, 8.064, 11.832], [7.139, 3.821, 8.426], [3.49, 5.72, 11.752], [9.204, 5.132, 5.463], [2.294, 4.809, 11.202], [6.347, 9.361, 5.801], [3.873, 10.435, 6.203], [2.279, 4.891, 9.573], [6.06, 8.908, 11.922], [7.524, 7.031, 5.72], [6.146, 5.89, 11.805], [0.906, 1.678, 10.198], [2.306, 0.413, 6.345], [3.362, 1.132, 10.276], [7.704, 5.474, 6.058], [7.001, 9.549, 8.901], [0.225, 5.644, 5.851], [2.143, 3.384, 6.115], [7.676, 8.526, 6.282], [5.615, 3.677, 7.897], [6.231, 4.824, 5.651], [2.024, 1.841, 5.612], [4.918, 6.592, 9.685], [9.023, 1.85, 10.734], [0.423, 7.21, 5.395], [0.58, 5.734, 7.445], [1.295, 9.807, 5.68], [1.266, 4.502, 5.286], [0.193, 8.676, 6.12], [4.773, 6.548, 11.291], [7.476, 5.146, 11.294], [7.941, 1.448, 9.665], [8.716, 6.172, 11.065], [6.198, 1.415, 12.093], [4.841, 2.29, 12.24], [3.35, 1.916, 11.722], [9.158, 6.964, 21.565], [0.421, 10.284, 19.759], [7.409, 9.716, 23.338], [5.661, 8.428, 22.958], [0.748, 4.69, 14.565], [2.163, 4.444, 21.375], [9.634, 10.444, 17.534], [3.912, 2.034, 23.397], [6.541, 10.131, 15.31], [2.873, 6.626, 16.628], [2.279, 1.887, 18.603], [9.165, 3.185, 22.963], [0.41, 0.6, 21.864], [5.666, 4.436, 21.378], [0.414, 2.034, 23.392], [5.913, 3.378, 17.423], [8.777, 4.712, 17.701], [7.476, 0.3, 19.623], [9.159, 8.428, 22.957], [9.102, 9.496, 19.247], [3.906, 9.718, 23.332], [7.41, 7.276, 23.385], [4.108, 8.501, 19.565], [1.405, 10.169, 14.294], [7.108, 2.954, 19.591], [1.191, 4.522, 17.491], [7.41, 5.845, 21.858], [10.158, 4.019, 16.033], [2.328, 10.14, 17.266], [4.05, 3.055, 19.479], [7.829, 6.573, 17.919], [10.453, 1.805, 16.287], [1.833, 3.837, 19.312], [3.908, 7.278, 23.384], [3.91, 4.473, 23.33], [2.26, 9.748, 19.179], [0.702, 6.574, 17.8], [0.406, 9.719, 23.329], [3.909, 5.847, 21.858], [6.053, 8.252, 15.062], [5.13, 8.459, 17.292], [7.414, 2.032, 23.399], [3.911, 0.6, 21.87], [0.412, 4.475, 23.326], [5.62, 4.443, 19.208], [5.664, 9.686, 21.38], [2.161, 6.966, 21.56], [5.665, 3.182, 22.965], [2.163, 1.714, 21.576], [8.687, 3.437, 14.844], [5.66, 6.96, 21.568], [2.037, 7.792, 18.663], [2.158, 9.69, 21.374], [9.163, 4.439, 21.375], [2.163, 3.186, 22.961], [5.664, 1.711, 21.583], [0.806, 10.335, 16.129], [0.467, 5.57, 19.659], [9.161, 1.714, 21.579], [7.412, 0.597, 21.871], [3.917, 0.595, 19.698], [0.266, 2.919, 19.865], [7.451, 5.534, 19.72], [2.159, 8.43, 22.954], [7.272, 8.341, 18.923], [5.756, 9.616, 19.101], [0.41, 5.849, 21.853], [7.415, 4.472, 23.333], [9.154, 9.689, 21.378], [9.508, 7.784, 15.109], [9.038, 3.784, 19.443], [0.411, 7.279, 23.38], [3.896, 5.688, 19.568], [0.348, 0.265, 12.272], [0.968, 5.975, 14.161], [5.641, 0.61, 17.78], [7.58, 7.362, 15.972], [9.357, 1.297, 17.06], [8.023, 1.142, 16.295], [8.919, 2.179, 18.09], [4.369, 7.273, 14.886], [9.874, 6.142, 16.243], [5.732, 6.056, 17.882], [0.458, 8.353, 16.3], [-0.036, 6.827, 13.732], [3.478, 1.843, 19.173], [2.227, 6.52, 14.311], [9.556, 7.61, 18.527], [6.898, 1.931, 17.9], [7.828, 10.501, 15.474], [4.049, 7.165, 18.148], [3.156, 6.793, 15.243], [8.926, 9.803, 15.043], [1.456, 0.277, 13.1]]}, "run_times": ["melt and quench of 2 cells with the learned potential PET-MAD, 64 runs (166 atoms): 2,622 to 7,358 s each on 4 vCPUs (AMD EPYC, Intel Xeon).", "r²SCAN relaxation, 128 runs (166 atoms): 108 to 1,376 s each on 16 vCPUs (AMD EPYC, Intel Xeon).", "HSE06 single point, 4 runs (166 atoms): 600 to 848 s each on 16 vCPUs (AMD EPYC, Intel Xeon)."]}